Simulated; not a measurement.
{"material": "amorphous Mo₈₀Si₂₀", "nominal_atomic_percent": {"Mo": 80, "Si": 20}, "how_its_cells_were_made": "The learned potential PET-MAD-S 1.6 cooled 6 melts of about 100 atoms (starting temperature 2400 to 2800 K) at 27 to 30 K/ps, with its pressure corrected to DFT's, to 45% of their starting temperature, and then to 300 K in a few ps. VASP, in r²SCAN at one k-point, without spin, then relaxed each glass's atoms and volume at 0 K. So fast a quench leaves more disorder than a real glass has, and the composition may really crystallise or unmix.", "cell": "Number 1 of 6. One cell's values scatter about the glass's.", "atoms_in_the_cell": {"Mo": 80, "Si": 20}, "structure": {"method": "A learned potential's quench, relaxed in r²SCAN by VASP.", "cubic_cell_side_angstrom": 11.518, "positions_angstrom": {"Mo": [[8.43, 10.76, 5.61], [9.29, 1.14, 0.99], [4.12, 10.8, 7.05], [2.9, 9.18, 8.97], [9.59, 8.97, 3.28], [10.06, 8.85, 9.13], [3.95, 5.06, 11.05], [7.63, 5.91, 8.36], [6.74, 10.25, 3.18], [8.03, 7.62, 4.66], [8.06, 10.87, 10.31], [3.02, 7.57, 2.92], [5.03, 6.47, 1.38], [8.05, 8.49, 7.15], [10.99, 5.68, 0.25], [1.48, 0.33, 5.46], [0.82, 7.95, 8.31], [10.23, 6.28, 9.38], [5.46, 6.74, 9.91], [5.55, 7.99, 3.49], [5.94, 9.29, 5.67], [6.68, 5.31, 3.1], [8.81, 0.37, 3.38], [9.75, 3.83, 7.55], [8.89, 4.05, 10.03], [2.6, 3.78, 8.57], [7.46, 8.32, 9.63], [0.11, 7.43, 2.13], [1.53, 5.96, 10.04], [1.74, 5.83, 4.32], [11.27, 1.67, 3.25], [7.67, 6.05, 11.42], [3.48, 7.85, 5.93], [10.13, 1.59, 9.35], [10.7, 6.71, 4.41], [1.13, 9.01, 4.08], [1.47, 3.04, 4.89], [3.44, 0.8, 0.42], [6.05, 6.39, 6.17], [3.79, 10.18, 4.38], [3.48, 4.44, 6.1], [4.25, 9.76, 1.52], [10.71, 10.85, 10.72], [6.11, 0.55, 5.22], [6.74, 2.04, 2.89], [3.35, 6.57, 8.33], [7.91, 1.54, 8.01], [0.47, 8.26, 10.99], [1.88, 10.57, 11.05], [5.84, 3.67, 4.91], [9.39, 8.16, 0.3], [4.94, 10.09, 10.24], [10.7, 9.39, 6.26], [11.13, 10.35, 1.75], [1.79, 3.63, 0.19], [10.49, 3.2, 0.53], [3.04, 0.62, 8.94], [3.84, 1.89, 4.41], [8.18, 2.32, 5.36], [0.67, 2.37, 7.47], [5.62, 1.02, 9.75], [9.32, 5.63, 2.4], [10.64, 4.02, 5.06], [8.33, 5.08, 5.3], [0.49, 11.05, 8.26], [3.34, 7.88, 11.29], [7.56, 3.66, 1.01], [5.36, 2.15, 7.24], [3.42, 4.44, 2.71], [4.88, 2.89, 1.22], [6.18, 3.72, 9.93], [6.35, 0.23, 0.72], [0.75, 5.19, 7.2], [0.35, 4.35, 2.58], [6.41, 8.84, 0.46], [6.62, 10.73, 7.89], [9.99, 6.71, 6.89], [2.1, 11.41, 2.73], [10.35, 1.08, 6.24], [1.12, 1.66, 10.16]], "Si": [[9.4, 10.95, 8.02], [4.43, 5.95, 4.34], [7.82, 1.86, 10.63], [1.85, 9.68, 6.54], [7.19, 3.83, 7.21], [0.92, 7.43, 6.0], [2.17, 2.35, 2.39], [2.99, 1.86, 6.73], [0.56, 1.02, 0.92], [4.76, 0.4, 2.7], [5.28, 8.46, 7.95], [9.15, 3.17, 2.99], [3.84, 2.65, 10.37], [0.02, 3.93, 9.58], [1.81, 9.16, 1.53], [5.11, 4.83, 8.02], [2.06, 6.02, 1.14], [7.65, 7.53, 2.12], [8.52, 10.27, 1.27], [10.99, 10.93, 4.28]]}}, "density": {"method": "The volume that VASP's r²SCAN gave after the learned potential's quench.", "known_error": "Against 31 measured amorphous metals it was 3% high on average, and its root-mean-square error in a change was 9%.", "g_per_cm3": 8.95}, "resistivity": {"method": "Calculated by the Kubo–Greenwood formula, in r²SCAN without spin, by our plane-wave PAW DFT code, at 500 eV on a shifted 3×3×3 mesh. The formula's delta function is broadened to a half-width of 0.1 eV at 1/e of its height. The conductivity is averaged over the axes. The structure is VASP's relaxed one, with no thermal motion, so the temperature enters only by the Fermi function. Spin–orbit coupling, localisation beyond the cell, and a real sample's impurities, voids and surfaces are left out.", "known_error": "It narrowly missed our bar on 93 measured amorphous metals with under 40% of Mn, Fe and Co. It was about 10% low on average, and the root-mean-square error of the logarithm was 26% (32% among films), against 53% for one constant. By a split made afterwards, the 71 that are based on transition metals give 21% against 28%, with 83% of clearly different pairs in the right order, where our bar is 85%. All ten that measure over 300 µΩ cm came out at 0.4 to 0.7 of that. Only one of the 93 held nitrogen, and none was a boride or phosphide of an early transition metal.", "cautions": ["Some of these results are doubtful; see the notes after them."], "at_300_k_microohm_cm": 136.0, "at_other_broadenings_microohm_cm": {"0.05 eV": 155.0, "0.2 eV": 130.0, "0.4 eV": 127.0}, "notes_on_the_results": {"cautions": ["In this cell, the program found no broadening at which the conductivity is level at 300 K.", "Among the checked alloys that were calculated at 100 to 200 µΩ cm, one constant did as well as this method (22%), so a small difference from another such alloy may not be real."]}}, "density_of_states": {"method": "Our sums over the same levels, in r²SCAN without spin, by our plane-wave PAW DFT code, each broadened by exp(−x²/s²) with s = 0.15 eV, and counting both spins.", "known_error": "It wasn't checked against measurements. A measured Sommerfeld coefficient is larger than the bare one, by the electrons' coupling to vibrations and spins.", "at_the_fermi_level_per_ev_and_atom": 0.69}, "run_times": ["r²SCAN ground state and Kubo–Greenwood sums in our DFT code (100 atoms): 216 s on 16 vCPUs (AMD EPYC)."]}